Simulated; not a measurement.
{"formula": "MgCd4Se5", "space_group": "R3m", "property": "Seebeck coefficient against doping and temperature", "of": {"carriers": "electrons"}, "method": {"name": "Boltzmann equation at a constant relaxation time, on r²SCAN's bands with spin–orbit coupling and without rVV10", "program": "The DFT code and BoltzTraP2 26.3.1", "known_error": "In our only tests with gaps over 1 eV in r²SCAN, on three oxides and TiCoSb, whose gaps reach 2.2 eV, it fell short of all 14 measured coefficients, typically by a third. Our checks add no k-points between the lines that a note describes, so a value can occasionally be off by several times what they show, above all where many bands cross near an edge, as in a supercell."}, "notes": ["Each mass is that of one parabolic band with as many electrons and the same conductivity or Seebeck coefficient.", "The values without an axis are for grains of all orientations side by side.", "While one sign of carrier conducts, the coefficient depends on how the relaxation time changes with energy, and not on its length. The second set of values has scattering in proportion to the density of states, which in doped crystals missed measurements by more, nearly always falling short, and sometimes had the wrong sign.", "The highest power factor is sought among the dopings of 10¹⁷ to 10²¹ per cm³ that give the coefficient the carriers' own sign, and leave the Fermi level within 0.5 eV of the gap.", "Doping only moves the Fermi level in the static crystal's bands, which is crude at 10²¹ per cm³. Phonon drag and polarons are left out, and whether the crystal can be so doped or so heated isn't calculated.", "The remaining notes are on the crystal's structure and ground state.", "The gap in r²SCAN+rVV10 is typically 20 to 30% too narrow, by our tests."], "caution": "Some of these results are doubtful; see the notes after them.", "structure": {"cell": {"a": 4.292, "c": 52.504}, "sites": [["Mg", "3a", 0, 0, 0], ["Cd", "3a", 0, 0, 0.1998], ["Cd", "3a", 0, 0, 0.3982], ["Cd", "3a", 0, 0, 0.6005], ["Cd", "3a", 0, 0, 0.7991], ["Se", "3a", 0, 0, 0.1495], ["Se", "3a", 0, 0, 0.3478], ["Se", "3a", 0, 0, 0.5503], ["Se", "3a", 0, 0, 0.7488], ["Se", "3a", 0, 0, 0.9512]], "relaxed_in": "r²SCAN+rVV10", "starting_structure": "a calculated one from the Alexandria database"}, "values": {"net_doping_per_cm3": [1e+18, 1e+19, 1e+20, 1e+21], "seebeck_coefficient_microvolt_per_K": {"300 K": [-231, -81, -20, null], "600 K": [-321, -144, -40, null], "900 K": [-377, -192, -60, null]}, "seebeck_coefficient_with_scattering_by_density_of_states_microvolt_per_K": {"300 K": [-183, -46, 0, null], "600 K": [-265, -94, -6, null], "900 K": [-316, -132, -15, null]}, "seebeck_coefficient_by_axis_microvolt_per_K": {"a": {"300 K": [-231, -81, -24, null], "600 K": [-322, -145, -47, null], "900 K": [-379, -194, -69, null]}, "c": {"300 K": [-230, -80, -11, null], "600 K": [-320, -143, -22, null], "900 K": [-373, -186, -36, null]}}, "conductivity_over_relaxation_time_1e18_per_ohm_m_s": {"300 K": [0.21, 1.9, 12, null], "600 K": [0.19, 1.8, 12, null], "900 K": [0.18, 1.7, 12, null]}, "conductivity_over_relaxation_time_by_axis_1e18_per_ohm_m_s": {"a": {"300 K": [0.22, 2.0, 13, null], "600 K": [0.2, 1.9, 13, null], "900 K": [0.18, 1.7, 13, null]}, "c": {"300 K": [0.2, 1.8, 10, null], "600 K": [0.18, 1.7, 9.7, null], "900 K": [0.16, 1.5, 9.0, null]}}, "undoped_seebeck_coefficient_microvolt_per_K": {"600 K": -816, "900 K": -558}, "undoped_seebeck_coefficient_with_scattering_by_density_of_states_microvolt_per_K": {"600 K": -1023, "900 K": -681}, "undoped_seebeck_coefficient_by_axis_microvolt_per_K": {"a": {"600 K": -734, "900 K": -509}, "c": {"600 K": -1022, "900 K": -682}}, "undoped_conductivity_over_relaxation_time_1e18_per_ohm_m_s": {"600 K": 2.7e-05, "900 K": 0.0025}, "undoped_conductivity_over_relaxation_time_by_axis_1e18_per_ohm_m_s": {"a": {"600 K": 2.9e-05, "900 K": 0.0027}, "c": {"600 K": 2.3e-05, "900 K": 0.0022}}, "undoped_carriers_of_each_sign_per_cm3": {"600 K": 120000000000000.0, "900 K": 1.3e+16}, "fermi_level_above_the_conduction_band_bottom_eV": {"300 K": [0.0, 0.12, 0.46, null], "600 K": [-0.06, 0.1, 0.45, null], "900 K": [-0.14, 0.06, 0.44, null]}, "conductivity_mass_in_electron_masses": {"300 K": [0.13, 0.15, 0.23, null], "600 K": [0.15, 0.16, 0.23, null], "900 K": [0.16, 0.17, 0.24, null]}, "seebeck_mass_in_electron_masses": {"300 K": [0.12, 0.13, 0.15, null], "600 K": [0.13, 0.13, 0.15, null], "900 K": [0.13, 0.14, 0.15, null]}, "highest_power_factor_over_relaxation_time_1e10_W_per_m_K2_s": {"300 K": 1.4, "600 K": 3.8, "900 K": 6.5}, "doping_at_that_power_factor_per_cm3": {"300 K": 4e+18, "600 K": 1e+19, "900 K": 2e+19}, "seebeck_coefficient_at_that_power_factor_microvolt_per_K": {"300 K": -133, "600 K": -137, "900 K": -144}, "gap_of_these_bands_eV": 1.22}, "ground_state": {"method": "r²SCAN+rVV10", "program": "dft", "energy_above_hull_meV_per_atom": 7, "magnetic_order": "none"}, "notes_on_the_results": {"notes": ["The bands have a gap of 1.22 eV, against a gap of 1.33 eV without spin–orbit coupling.", "The sums count the calculated bands' states within 1.2 eV of the band edges, with BoltzTraP2's limit on the Fermi function's argument (fd._FD_XMAX) set to 60. For the second set, our script finds the mean squared velocity at each energy in bins of 0.005 meV, on up to eight randomly shifted k-meshes.", "BoltzTraP2 interpolated the bands from 432 k-points that symmetry leaves distinct, and misses further points near the edges by about 1 meV. The crystal's lattice planes lie up to 17.5 Å apart, so each k-point near a band edge was put on a line of 16 across the zone, at right angles to those planes. As a check, the sums were repeated with lines of half as many, and with a Fourier series that is smoother from one line to the next, each time with other random shifts. That changes the given tables of Seebeck coefficients and conductivities by 1% or less, with a coefficient's size taken as at least 86 μV/K and at most 500.", "The undoped values hang on the gap, and the coefficient above all on the assumption that electrons and holes have the same relaxation time. At 600 and 900 K they hold only for a perfect crystal, since a real one's defects can outnumber so few carriers. At 300 K so few carriers cross the gap that they aren't given.", "A null Seebeck coefficient at one doping is where the Fermi level would lie over 0.5 eV beyond the gap, which wasn't calculated."]}, "run_times": {"this_property": ["r²SCAN single point, 2 runs (10 atoms): 8 s (49 k-points) and 16 s (169 k-points) on 4 vCPUs (AMD EPYC).", "r²SCAN single point with band energies, 2 runs (10 atoms, 49 k-points): 11 s (bands at 3 k-points) and 13 s (bands at 28 k-points) on 4 vCPUs (AMD EPYC).", "r²SCAN+SOC single point with band energies, 5 runs (10 atoms, 49 k-points): from 21 s (bands at 15 k-points) to 8.3 min (bands at 188 k-points) on 16 vCPUs, summing to 11 min.", "r²SCAN+SOC single point with band energies (10 atoms, 49 k-points, bands at 3 k-points): 36 s on 4 vCPUs (AMD EPYC).", "BoltzTraP2, band interpolation and Boltzmann transport, 3 runs (10 atoms, 26 bands): from 58 s to 88 s (both of those: 432 irreducible k-points) on 4 vCPUs (Intel Xeon), summing to 3.5 min.", "Together these used 3.3 vCPU-hours."]}}